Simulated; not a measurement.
{"formula": "YBi(BO3)2", "space_group": "R-3", "property": "phonon spectrum", "method": {"name": "harmonic phonons by finite displacements in r²SCAN", "program": "Our DFT code for the forces and phonopy 4.13 for the interpolation, with our own scripts for the force constants and sums", "known_error": "In our tests of r²SCAN, 11 of 136 crystals with a measured structure had an imaginary mode, and in 7 crystals whose lowest mode was at 20i to 73i cm⁻¹, VASP's lay within 9 cm⁻¹ of it."}, "notes": ["The force constants are from frozen waves at 4 distinct wavevectors, on a superlattice that is at least 10 Å across.", "The LO–TO splitting is from Born charges and ε∞ found by perturbation theory in our DFT code with r²SCAN.", "The optical frequencies at Γ are without the shift of the longitudinal modes.", "The zone's boundary is listed only where a wave doubles the cell.", "The dispersion's lines are in the reciprocal axes of the conventional cell, and run from Γ up to the wave that doubles the primitive cell. A point with * is interpolated, which is least sure for the lowest branches, and can make a real mode imaginary. At ζ = 0 the longitudinal modes have their shift for that direction.", "A negative frequency is an imaginary one.", "Wavevectors q are in the reciprocal axes of the conventional cell.", "The vibrations are calculated without spin–orbit coupling, which can shift them with such heavy atoms.", "The remaining notes are on the crystal's structure and ground state.", "With spin–orbit coupling a gap in r²SCAN is usually too narrow, so it needn't be nearer the real one than the gap without."], "caution": "Some of these results are doubtful; see the notes after them.", "values": {"has_imaginary_modes": true, "most_imaginary_frequency_cm-1": -33, "most_imaginary_at": "q = (0, 1/2, 1)", "highest_frequency_cm-1": 1345, "optical_frequencies_at_gamma_cm-1": [78, 78, 115, 125, 125, 194, 194, 196, 221, 248, 255, 255, 352, 352, 433, 585, 585, 610, 610, 720, 741, 927, 933, 1200, 1200, 1239, 1239], "highest_longitudinal_frequency_at_gamma_cm-1": 1345, "frequencies_at_zone_boundary_cm-1": {"q = (0, 1/2, 1)": [-33, 57, 79, 92, 132, 134, 145, 154, 186, 194, 211, 224, 242, 276, 294, 337, 368, 383, 578, 591, 602, 629, 730, 730, 931, 934, 1221, 1226, 1242, 1328], "q = (0, 0, 3/2)": [70, 70, 100, 100, 119, 146, 146, 156, 179, 191, 191, 224, 270, 270, 329, 329, 397, 435, 591, 591, 605, 605, 751, 755, 930, 931, 1210, 1210, 1228, 1228], "q = (1/2, 0, 1/2)": [82, 84, 94, 98, 121, 128, 153, 163, 171, 198, 211, 234, 256, 272, 331, 336, 338, 372, 584, 592, 609, 616, 727, 730, 932, 932, 1219, 1241, 1270, 1294]}, "dispersion_cm-1": {"(ζ, 0, 0)": {"ζ = 0": [0, 0, 0, 78, 90, 115, 125, 150, 194, 194, 196, 221, 248, 255, 352, 352, 387, 433, 585, 594, 610, 610, 720, 741, 927, 933, 1200, 1239, 1239, 1345], "ζ = 3/4*": [60, 68, 87, 110, 115, 137, 144, 170, 181, 194, 202, 233, 270, 277, 304, 334, 375, 392, 577, 600, 609, 613, 735, 738, 926, 933, 1225, 1226, 1258, 1267], "ζ = 3/2": [-33, 57, 79, 92, 132, 134, 145, 154, 186, 194, 211, 224, 242, 276, 294, 337, 368, 383, 578, 591, 602, 629, 730, 730, 931, 934, 1221, 1226, 1242, 1328]}, "(ζ, ζ, 0)": {"ζ = 0": [0, 0, 0, 78, 90, 115, 125, 150, 194, 194, 196, 221, 248, 255, 352, 352, 387, 433, 585, 594, 610, 610, 720, 741, 927, 933, 1200, 1239, 1239, 1345], "ζ = 1/3*": [51, 66, 85, 101, 126, 139, 151, 162, 196, 201, 218, 220, 266, 285, 295, 328, 347, 353, 570, 592, 618, 620, 729, 729, 934, 934, 1223, 1235, 1283, 1285], "ζ = 1/2": [-33, 57, 79, 92, 132, 134, 145, 154, 186, 194, 211, 224, 242, 276, 294, 337, 368, 383, 578, 591, 602, 629, 730, 730, 931, 934, 1221, 1226, 1242, 1328]}, "(0, 0, ζ)": {"ζ = 0": [0, 0, 0, 78, 78, 125, 125, 131, 194, 194, 210, 221, 255, 255, 352, 352, 413, 433, 585, 585, 610, 610, 741, 765, 927, 933, 1200, 1200, 1239, 1239], "ζ = 3/4*": [46, 46, 74, 98, 98, 132, 132, 149, 192, 192, 193, 225, 260, 260, 343, 343, 405, 435, 587, 587, 608, 608, 744, 762, 928, 933, 1204, 1204, 1234, 1234], "ζ = 3/2": [70, 70, 100, 100, 119, 146, 146, 156, 179, 191, 191, 224, 270, 270, 329, 329, 397, 435, 591, 591, 605, 605, 751, 755, 930, 931, 1210, 1210, 1228, 1228]}}, "density_of_states": {"bin_width_cm-1": 100, "percent_of_modes": [11, 22, 15, 11, 1, 6, 7, 7, 0, 7, 0, 0, 12, 2], "percent_imaginary": "<0.1"}, "mean_frequency_cm-1": null, "zero_point_energy_meV_per_atom": null, "vibrational_entropy_J_per_K_mol_atoms": null, "isochoric_heat_capacity_J_per_K_mol_atoms": null}, "structure": {"cell": {"a": 5.052, "c": 16.888}, "sites": [["Y", "3a", 0, 0, 0], ["Bi", "3b", 0, 0, 0.5], ["B", "6c", 0, 0, 0.2512], ["O", "18f", 0.0155, 0.2802, 0.7485]], "relaxed_in": "r²SCAN", "starting_structure": "a calculated one, made by putting other elements into a structure from the Materials Project or the Crystallography Open Database and relaxing it with the learned potential PET-OMat"}, "ground_state": {"method": "r²SCAN", "program": "our DFT code", "energy_above_hull_meV_per_atom": 23, "magnetic_order": "none"}, "notes_on_the_results": {"notes": ["There are imaginary modes at 1 of the 4 wavevectors that were calculated. The lowest calculated mode is 33i cm⁻¹ at q = (0, 1/2, 1). It has 41% of its kinetic energy on Bi, 32% on O and 24% on Y, and moves the atoms mostly perpendicular to c. O moves furthest. So the crystal would distort at 0 K, unless zero-point motion prevents it. Heat can make such a structure stable, which harmonic phonons can't show.", "The sums over the modes don't count as values, since they need every mode to be real. With every imaginary mode taken as a real one of the same size, the sums over the zone give a mean frequency of 478 cm⁻¹, a zero-point energy of 88.9 meV per atom, and at 298 K an entropy of 19.5 and a heat capacity of 16.7 J/(K·mol of atoms). The lowest gap in the spectrum runs from 236 to 242 cm⁻¹.", "The remaining notes are on the crystal's structure and ground state.", "Without spin–orbit coupling, a wide gap in r²SCAN of an oxide of Bi is typically within about 10% of the measured edge of absorption."]}, "run_times": {"this_property": ["Our DFT code, r²SCAN single point, 13 runs (10 atoms, 128 k-points): 7 to 15 s each on 4 vCPUs (AMD EPYC), summing to 2.9 min.", "Our DFT code, r²SCAN single point, 38 runs (20 atoms, 64 k-points): 8 to 12 s each on 16 vCPUs (AMD EPYC), summing to 6.1 min.", "Our DFT code, r²SCAN DFPT permittivity and Born charges with their ground state (10 atoms, 81 k-points, further k-points of its own for the field's response): 9 s on 16 vCPUs (AMD EPYC).", "phonopy, phonon spectrum and thermal properties from given force constants (10 atoms): 5 s on 4 vCPUs (AMD EPYC).", "phonopy, phonon density of states from given force constants (10 atoms): 4 s on 4 vCPUs (AMD EPYC).", "phonopy, phonon dispersion from given force constants (10 atoms): 2 s on 4 vCPUs (AMD EPYC).", "Together these used 1.9 vCPU-hours."]}}